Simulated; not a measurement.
{"formula": "Ca2OsO6", "space_group": "P4_2/mnm", "property": "phonon spectrum", "method": {"name": "harmonic phonons by finite displacements in r²SCAN", "program": "The DFT code for the forces and phonopy 4.13 for the interpolation, with our own scripts for the force constants and sums", "known_error": "In our tests of r²SCAN on insulators without moments, the highest optical frequency at Γ, without any longitudinal shift, was typically 1.3% from the measured one (91 crystals) and the entropy at 298 K 1.2% (62), with nine in ten within about 6 and 4%, but one soft polar mode was 30% too low."}, "notes": ["The force constants are from frozen waves at 6 distinct wavevectors, on a superlattice that is at least 9 Å across.", "The LO–TO splitting is from Born charges and ε∞ found by perturbation theory with r²SCAN.", "On a superlattice under 10 Å across the displacements may be off by 5% or more, since it has few of the long waves on which they rest.", "The sums over the modes are given whether or not the crystal survives to each temperature, and leave out anharmonicity and thermal expansion.", "An instability between the calculated wavevectors could be missed, as could a weak one to a uniform strain.", "The Debye temperature is that of a Debye spectrum with the same mean frequency, and can lie far from the usual one, which rests on the sound waves.", "The dispersion's lines are in the reciprocal axes of the conventional cell, and run from Γ up to the wave that doubles the primitive cell. A point with * is interpolated, which is least sure for the lowest branches, and can make a real mode imaginary. At ζ = 0 the longitudinal modes have their shift for that direction. On a superlattice under 10 Å across, a low mode with * can be off by half or more, as one was in our test of HfVGe.", "The values leave out spin–orbit coupling.", "The remaining notes are on the crystal's structure and ground state.", "The gap in r²SCAN is typically 20 to 30% too narrow, by our tests."], "values": {"has_imaginary_modes": false, "highest_frequency_cm-1": 847, "optical_frequencies_at_gamma_cm-1": [73, 74, 74, 80, 80, 108, 119, 155, 155, 171, 171, 182, 223, 227, 227, 238, 238, 248, 263, 263, 305, 311, 311, 322, 322, 347, 352, 352, 360, 390, 390, 395, 436, 443, 461, 461, 475, 509, 544, 628, 628, 630, 635, 635, 637, 644, 644, 687, 789, 844, 847], "frequencies_at_zone_boundary_cm-1": {"M": [25, 25, 50, 50, 87, 87, 87, 87, 140, 140, 143, 143, 165, 165, 206, 206, 211, 211, 214, 214, 238, 238, 275, 275, 321, 321, 323, 323, 326, 326, 383, 383, 420, 420, 427, 427, 428, 428, 470, 470, 500, 500, 633, 633, 650, 650, 661, 661, 705, 705, 715, 715, 838, 838], "A": [37, 37, 61, 61, 82, 82, 112, 112, 128, 128, 140, 140, 179, 179, 205, 205, 211, 211, 214, 214, 223, 223, 261, 261, 323, 323, 326, 326, 336, 336, 386, 386, 420, 420, 421, 421, 427, 427, 470, 470, 503, 503, 633, 633, 653, 653, 659, 659, 697, 697, 722, 722, 838, 838], "Z": [39, 39, 41, 41, 89, 89, 102, 102, 106, 106, 131, 131, 201, 201, 204, 204, 206, 206, 241, 241, 245, 245, 304, 304, 312, 312, 322, 322, 353, 353, 360, 360, 389, 389, 440, 440, 461, 461, 482, 482, 534, 534, 628, 628, 633, 633, 635, 635, 644, 644, 790, 790, 845, 845], "R": [75, 75, 99, 99, 113, 113, 118, 118, 139, 139, 152, 152, 179, 179, 191, 191, 220, 220, 226, 226, 260, 260, 268, 268, 285, 285, 304, 304, 333, 333, 365, 365, 414, 414, 432, 432, 451, 451, 469, 469, 511, 511, 621, 621, 632, 632, 676, 676, 680, 680, 763, 763, 842, 842], "X": [76, 76, 85, 85, 115, 115, 117, 117, 121, 121, 165, 165, 176, 176, 197, 197, 226, 226, 230, 230, 238, 238, 284, 284, 296, 296, 299, 299, 334, 334, 363, 363, 419, 419, 434, 434, 437, 437, 478, 478, 509, 509, 621, 621, 637, 637, 652, 652, 707, 707, 759, 759, 842, 842]}, "dispersion_cm-1": {"(ζ, 0, 0)": {"ζ = 0": [0, 0, 0, 73, 74, 76, 80, 80, 108, 119, 155, 171, 171, 178, 182, 223, 227, 227, 238, 248, 251, 263, 263, 305, 311, 312, 322, 322, 347, 352, 360, 368, 390, 395, 428, 436, 443, 461, 461, 475, 509, 544, 628, 628, 630, 635, 637, 641, 644, 687, 780, 789, 844, 847], "ζ = 1/4*": [45, 62, 71, 87, 95, 95, 97, 98, 113, 119, 153, 165, 167, 178, 210, 216, 216, 224, 233, 237, 248, 251, 273, 293, 305, 305, 308, 310, 342, 348, 355, 367, 401, 414, 425, 435, 440, 449, 468, 480, 509, 524, 613, 630, 637, 638, 638, 644, 683, 704, 761, 779, 843, 845], "ζ = 1/2": [76, 76, 85, 85, 115, 115, 117, 117, 121, 121, 165, 165, 176, 176, 197, 197, 226, 226, 230, 230, 238, 238, 284, 284, 296, 296, 299, 299, 334, 334, 363, 363, 419, 419, 434, 434, 437, 437, 478, 478, 509, 509, 621, 621, 637, 637, 652, 652, 707, 707, 759, 759, 842, 842]}, "(ζ, ζ, 0)": {"ζ = 0": [0, 0, 0, 73, 74, 76, 80, 80, 108, 119, 155, 171, 171, 178, 182, 223, 227, 227, 238, 248, 251, 263, 263, 305, 311, 312, 322, 322, 347, 352, 360, 368, 390, 395, 428, 436, 443, 461, 461, 475, 509, 544, 628, 628, 630, 635, 637, 641, 644, 687, 780, 789, 844, 847], "ζ = 1/4*": [45, 52, 58, 86, 87, 98, 111, 118, 119, 128, 151, 162, 169, 173, 199, 217, 219, 221, 226, 228, 242, 244, 275, 280, 292, 306, 320, 325, 333, 341, 366, 375, 395, 419, 426, 432, 439, 445, 466, 481, 506, 514, 616, 631, 634, 646, 652, 655, 686, 707, 745, 764, 840, 844], "ζ = 1/2": [25, 25, 50, 50, 87, 87, 87, 87, 140, 140, 143, 143, 165, 165, 206, 206, 211, 211, 214, 214, 238, 238, 275, 275, 321, 321, 323, 323, 326, 326, 383, 383, 420, 420, 427, 427, 428, 428, 470, 470, 500, 500, 633, 633, 650, 650, 661, 661, 705, 705, 715, 715, 838, 838]}, "(0, 0, ζ)": {"ζ = 0": [0, 0, 0, 73, 74, 74, 80, 80, 108, 119, 155, 155, 171, 171, 182, 223, 227, 227, 238, 238, 263, 263, 288, 305, 311, 311, 322, 322, 347, 352, 352, 369, 390, 390, 436, 443, 461, 461, 475, 505, 509, 544, 628, 628, 630, 635, 635, 637, 644, 644, 789, 792, 844, 847], "ζ = 1/4*": [21, 21, 56, 59, 59, 77, 95, 95, 102, 122, 142, 142, 183, 184, 184, 219, 219, 230, 240, 240, 241, 258, 298, 304, 312, 312, 322, 322, 352, 352, 352, 366, 389, 389, 437, 442, 461, 461, 476, 492, 522, 542, 628, 628, 631, 635, 635, 636, 644, 644, 789, 791, 845, 846], "ζ = 1/2": [39, 39, 41, 41, 89, 89, 102, 102, 106, 106, 131, 131, 201, 201, 204, 204, 206, 206, 241, 241, 245, 245, 304, 304, 312, 312, 322, 322, 353, 353, 360, 360, 389, 389, 440, 440, 461, 461, 482, 482, 534, 534, 628, 628, 633, 633, 635, 635, 644, 644, 790, 790, 845, 845]}}, "density_of_states": {"bin_width_cm-1": 50, "percent_of_modes": [1, 9, 10, 7, 13, 6, 9, 5, 9, 5, 4, 0, 9, 4, 3, 2, 4]}, "mean_frequency_cm-1": 362, "mean_frequency_by_element_cm-1": {"Ca": 218, "Os": 204, "O": 436}, "debye_temperature_of_the_mean_frequency_K": 694, "widest_gap_cm-1": 69, "branch_groups": [{"branches": 42, "range_cm-1": [0, 544], "kinetic_energy_percent": {"O": 58, "Ca": 28, "Os": 13}}, {"branches": 10, "range_cm-1": [613, 792], "kinetic_energy_percent": {"O": 95}}, {"branches": 2, "range_cm-1": [838, 847], "kinetic_energy_percent": {"O": 99}}], "zero_point_energy_meV_per_atom": 67.2, "vibrational_free_energy_meV_per_atom": {"50 K": 67, "100 K": 65, "200 K": 55, "298 K": 38, "600 K": -51, "1000 K": -224}, "vibrational_entropy_J_per_K_mol_atoms": {"50 K": 1.6, "100 K": 5.5, "200 K": 13.5, "298 K": 20.3, "600 K": 35.2, "1000 K": 47.3}, "isochoric_heat_capacity_J_per_K_mol_atoms": {"50 K": 3.3, "100 K": 8.2, "200 K": 15.1, "298 K": 18.9, "600 K": 23.0, "1000 K": 24.2}, "isochoric_specific_heat_at_298_K_J_per_g_K": 0.465, "mean_on_site_force_constant_N_per_m": {"Ca": 132, "Os": 848, "O": 224}, "rms_displacement_along_one_axis_at_298_K_Å": {"Ca": 0.095, "Os": 0.068, "O": 0.106}, "rms_displacement_along_one_axis_at_0_K_Å": {"Ca": 0.049, "Os": 0.028, "O": 0.061}, "rms_displacement_by_axis_at_298_K_Å": {"Ca": {"c": 0.077, "perpendicular to c": 0.103}, "Os": {"c": 0.062, "perpendicular to c": 0.07}, "O": {"c": 0.098, "perpendicular to c": 0.11}}}, "structure": {"cell": {"a": 5, "c": 9.883}, "sites": [["Ca", "4e", 0, 0, 0.3319], ["Os", "2a", 0, 0, 0], ["O", "4f", 0.2605, 0.2605, 0], ["O", "8j", 0.3194, 0.3194, 0.3649]], "relaxed_in": "r²SCAN", "starting_structure": "a calculated one from the Open Quantum Materials Database"}, "ground_state": {"method": "r²SCAN", "program": "dft", "energy_above_hull_meV_per_atom": 0, "magnetic_order": "none"}, "notes_on_the_results": {"notes": ["The optical frequencies at Γ are without the shift of the longitudinal modes, which takes none above the highest.", "The zone's boundary is listed only where a wave doubles the cell. The softest mode there has 51% of its kinetic energy on Ca and 49% on O."]}, "run_times": {"this_property": ["r²SCAN single point (18 atoms, 128 k-points): 28 s on 4 vCPUs (Intel Xeon).", "r²SCAN single point, 41 runs: from 7 s (18 atoms, 128 k-points) to 61 s (36 atoms, 64 k-points) on 16 vCPUs, summing to 21 min.", "r²SCAN DFPT permittivity and Born charges with their ground state (18 atoms, 100 k-points, further k-points of its own for the field's response): 5 s on one H100 GPU.", "phonopy, phonon spectrum and thermal properties from given force constants (18 atoms): 2 s on 4 vCPUs (AMD EPYC).", "phonopy, phonon density of states from given force constants (18 atoms): 2 s on 4 vCPUs (AMD EPYC).", "phonopy, phonon dispersion from given force constants (18 atoms): 1 s on 4 vCPUs (AMD EPYC).", "Together these used 5.6 vCPU-hours and 5 s of an H100."]}}